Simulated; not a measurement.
{"formula": "CaN2I2", "space_group": "C2/m", "property": "refractive index and optical absorption", "method": {"name": "r²SCAN with spin–orbit coupling, by independent particles, with the shift that would give HSE06's gap without the coupling, and without excitons, local fields or phonons", "program": "dft", "known_error": "In our tests it missed 15 measured gaps of compounds of Tl, Pb or Bi by 0.4 eV on average, mostly too low, and eight refractive indices were 4% too high."}, "notes": ["Each transition is smeared by 0.1 eV, which limits how well an onset is placed.", "Local fields would lower the index and the absorption most for light polarised perpendicular to its layers. In our tests on four layered semiconductors, that index less the one within the layers was 0.2 to 0.6 too high, so a large birefringence may be half the real one, and a small one many times too small or of the wrong sign.", "The onsets rest on HSE06's gap, which is too narrow in such halides, and leave out excitons, which lower a real edge and so take back part of that error. In our tests on five, that gap lay from 1.5 eV under the measured edge of absorption to 0.3 above it.", "The remaining notes are on the crystal's structure and ground state.", "The gap in r²SCAN+rVV10 is typically 20 to 30% too narrow, by our tests.", "With spin–orbit coupling a gap in r²SCAN+rVV10 is usually too narrow, so it needn't be nearer the real one than the gap without."], "caution": "The crystal's structure or ground state is in some doubt; see the notes after the results.", "values": {"refractive_index_at_long_wavelengths": 1.76, "electronic_permittivity": 3.1, "refractive_index_at_589_nm": 1.8, "refractive_index_at_589_nm_by_polarisation": {"at 6° from c": 1.76, "along b": 1.8, "nearly perpendicular to the bc plane": 1.85}, "birefringence_at_long_wavelengths": 0.08, "birefringence_at_589_nm": 0.085, "abbe_number": 26, "onset_of_direct_absorption_at_1_per_μm_eV": 5.29, "onset_above_band_gap_eV": 0.74, "onset_of_direct_absorption_at_10_per_μm_eV": 5.33, "direct_absorption_at_589_nm_per_μm": 0, "efficiency_of_an_ideal_solar_cell_0.5_μm_thick_by_direct_absorption_percent": 0.0}, "structure": {"cell": {"a": 7.692, "b": 4.463, "c": 9.854, "beta": 91.09}, "sites": [["Ca", "2a", 0, 0, 0], ["N", "4i", 0.0701, 0, 0.5107], ["I", "4i", 0.3383, 0, 0.1808]], "relaxed_in": "r²SCAN+rVV10", "starting_structure": "a calculated one from the Alexandria database"}, "ground_state": {"method": "r²SCAN+rVV10", "program": "dft", "energy_above_hull_meV_per_atom": 13, "magnetic_order": "none"}, "notes_on_the_results": {"notes": ["Every transition is moved up by 0.70 eV, which without the coupling would make the least direct gap 5.57 eV, as in HSE06. The coupling narrows r²SCAN's least direct gap by 0.28 eV, to 4.59 eV, which the shift makes 5.29 eV. It narrows r²SCAN's band gap by 0.33 eV, and the same change turns the 4.89 eV in HSE06 into 4.56 eV.", "Up to 12 eV, the mean ε₂, smoothed by 0.1 eV, has peaks of 4.0 at 7.0 eV, 4.6 at 8.2 eV, 2.9 at 9.7 eV and 4.4 at 11.0 eV.", "Without the coupling, by the same functional and shift, absorption would reach 1 per μm at 5.57 eV, which is 0.68 eV above its band gap of 4.89 eV; the index at 589 nm would be 1.80; the Abbe number would be 27.0; a film's efficiency would be 0.0%.", "The remaining notes are on the crystal's structure and ground state.", "The crystal's relaxation moved far from the starting structure."]}, "run_times": {"this_property": ["r²SCAN single point, 2 runs (5 atoms): 6 s (50 k-points) and 15 s (243 k-points) on 4 vCPUs (Intel Xeon).", "r²SCAN single point with band energies, 3 runs (5 atoms, 50 k-points): from 12 s (bands at 15 k-points) to 16 s (bands at 122 k-points) on 4 vCPUs (Intel Xeon), summing to 43 s.", "HSE06 single point with band energies (5 atoms, 30 k-points, bands at 7 k-points): 12 s on 16 vCPUs (Intel Xeon).", "r²SCAN+SOC single point with band energies (5 atoms, 50 k-points, with a search for the band edges over many further k-points): 4 s on 16 vCPUs (AMD EPYC).", "r²SCAN+SOC single point with independent-particle optics (5 atoms, 144 k-points, 3,888-point k-mesh for the optics, 124 bands): 2.9 min on 16 vCPUs (AMD EPYC).", "r²SCAN single point with independent-particle optics (5 atoms, 144 k-points, 3,888-point k-mesh for the optics, 62 bands): 39 s on 16 vCPUs (Intel Xeon).", "r²SCAN single point with independent-particle optics (5 atoms, 120 k-points, 60-point k-mesh for the optics, 62 bands, k·p interpolation between the k-points): 39 s on 4 vCPUs (Intel Xeon).", "Together these used 68 vCPU-minutes."]}}